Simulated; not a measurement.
{"formula": "Pd7Bi", "space_group": "Fm-3m", "property": "orbital make-up of the electronic states", "method": {"name": "r²SCAN, with Löwdin's projections of the states", "program": "our DFT code", "known_error": "In our tests on 61 crystals, our DFT code and VASP agreed within 0.05 eV on a centre and 1 point on a share nine times in ten, but another choice of orbitals often changes a share by 10 to 60% of itself, and typically moves a centre by 0.1 eV, or by 0.3 for an early metal's d and 0.7 for a metal's p."}, "notes": ["Our DFT code projects the states on free atoms' orbitals, made orthogonal by Löwdin's method, and our own script averages over energy, so counts and shares are approximate.", "A shell's centre is the mean energy of the middle 80% of its filled states, over all its element's atoms, and its marks are the means around their 10% and 90% points. Its count includes its share of the bonds, so a formally empty shell has one too.", "Energies are from the Fermi level, and states are counted down to −12 eV, or −17 for Bi 6s and Bi 6p. A shell may have gaps between its marks, so its centre is a mean and needn't be a level. Weight in a distant band can pull a mark far out, and the centre too.", "Densities of states are of both spins, and are converged to about 5%, except beside narrow peaks and in dips. Those at the Fermi level are averaged over about 0.1 eV, so beside a steep edge they take in its tail.", "The rest of the states lies in shells that aren't named, such as most elements' outer s, or in no orbital, as between the atoms. Most metals' empty p shells aren't projected on, so their neighbours' counts and shares take in part of that weight.", "These states are calculated without spin–orbit coupling, which would split Bi 6p."], "structure": {"cell": {"a": 7.998}, "sites": [["Pd", "4a", 0, 0, 0], ["Pd", "24d", 0, 0.25, 0.25], ["Bi", "4b", 0.5, 0.5, 0.5]], "relaxed_in": "r²SCAN", "starting_structure": "a calculated one from the Open Quantum Materials Database"}, "values": {"filled_shells": {"Pd 4d": {"electrons_per_atom": 9.3, "centre_eV": -2.43, "lower_mark_eV": -4.4, "upper_mark_eV": -0.6}, "Bi 6s": {"electrons_per_atom": 1.7, "centre_eV": -11.42, "lower_mark_eV": -12.5, "upper_mark_eV": -2.3}, "Bi 6p": {"electrons_per_atom": 2.8, "centre_eV": -4.82, "lower_mark_eV": -6.1, "upper_mark_eV": -2.4}}, "states_at_the_fermi_level_per_eV_per_atom": 1.18, "mean_states_per_eV_per_atom_in_ranges_from_the_fermi_level": {"−1.5 to 0 eV": 1.59, "−0.3 to 0 eV": 1.63, "0 to 0.3 eV": 0.53, "0 to 1.5 eV": 0.39}, "shares_at_the_fermi_level_percent": {"Pd 4d": 91, "Bi 6p": 3, "Bi 6s": 1, "the rest": 5}, "states_at_the_fermi_level_per_eV_per_atom_of_its_element": {"Pd 4d": 1.23, "Bi 6s": 0.067, "Bi 6p": 0.25}}, "ground_state": {"method": "r²SCAN", "program": "our DFT code", "energy_above_hull_meV_per_atom": 9, "magnetic_order": "none"}, "notes_on_the_results": {"notes": ["Within 1.5 eV of the Fermi level the density of states, per eV and atom and averaged over about 0.1 eV, is highest (1.91) at −1.15 eV. Within 1.5 eV of the Fermi level it is lowest (0.26) at +1.00 eV."]}, "run_times": {"this_property": ["Our DFT code, r²SCAN single point with density of states (8 atoms, 8×8×8 k-mesh, 14×14×14 k-mesh for the density of states): 19 s on 4 vCPUs (AMD EPYC)."]}}